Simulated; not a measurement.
{"formula": "Li5Hg3", "space_group": "Cmmm", "property": "electric field gradients and quadrupole couplings", "method": {"name": "r²SCAN", "program": "dft", "known_error": "These runs use's own PAW data, which differ from the ground state's."}, "notes": ["The gradients are for atoms at rest. Vzz is the tensor's principal value of largest size. A coupling is the size of eQVzz/h, for the isotope's tabulated quadrupole moment Q (Stone, IAEA, INDC(NDS)-0833, 2021). A site's number counts its element's sites in the structure's order.", "Spin–orbit coupling is left out, which can move the gradients at and beside Hg. In our tests it moved some heavy elements' by next to nothing, and Bi's in Bi₂Se₃ by over half."], "caution": "Some of these results are doubtful; see the notes after them.", "values": {"sites": {"Li1": {"Vzz_1e21_V_per_m2": 0.02}, "Li2": {"Vzz_1e21_V_per_m2": 0.05, "asymmetry": 0.6, "isotope": "7Li", "quadrupole_coupling_size_MHz": 0.049, "highest_NQR_line_MHz": 0.026}, "Li3": {"Vzz_1e21_V_per_m2": 0.0}, "Hg1": {"Vzz_1e21_V_per_m2": -6.51, "asymmetry": 0.31, "Vzz_axis": "along a", "isotope": "201Hg", "quadrupole_coupling_size_MHz": 60.9, "highest_NQR_line_MHz": 31.0}, "Hg2": {"Vzz_1e21_V_per_m2": 4.61, "asymmetry": 0.52, "Vzz_axis": "along a", "isotope": "201Hg", "quadrupole_coupling_size_MHz": 43.1, "highest_NQR_line_MHz": 22.5}}}, "structure": {"cell": {"a": 6.662, "b": 9.17, "c": 4.572}, "sites": [["Li", "2a", 0, 0, 0], ["Li", "4e", 0.25, 0.25, 0], ["Li", "4h", 0.2653, 0, 0.5], ["Hg", "2b", 0.5, 0, 0], ["Hg", "4j", 0, 0.2343, 0.5]], "relaxed_in": "r²SCAN", "starting_structure": "a calculated one from the Alexandria database"}, "ground_state": {"method": "r²SCAN", "program": "dft", "energy_above_hull_meV_per_atom": 6, "magnetic_order": "none"}, "notes_on_the_results": {"notes": ["At Hg1, a coarser mesh of k-points changes the gradient by 6%.", "At Li3, Vzz is under 0.005 in size, and is counted as zero.", "At Li1 and Li2, a coarser mesh of k-points may change the gradient by up to a quarter, or by 0.04 × 10²¹ V/m² where it is small.", "We haven't compared a gradient at Hg1 and Hg2 with measurement, so the known error doesn't cover it.", "At Li1 the asymmetry comes out as 0.24, and 7Li's coupling and highest NQR line as 0.021 and 0.011 MHz. Only Vzz is given as a value, and it shows only that the gradient is near zero, since in a metal so small a one may be mostly the k-mesh's noise.", "The remaining notes are on the crystal's structure and ground state.", "The crystal lies 6 meV per atom above another structure of this formula, one built by analogy with a form of LiMg₄Hg₃, in space group R-3m."]}, "run_times": {"this_property": ["r²SCAN single point with electric field gradients (8 atoms, 2,808 k-points): 95 s on 4 vCPUs (Intel Xeon).", "r²SCAN single point with electric field gradients on a coarser k-mesh as a check (8 atoms, 1,344 k-points): 27 s on 4 vCPUs (Intel Xeon).", "Together these used 8.1 vCPU-minutes."]}}